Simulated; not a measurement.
{"formula": "Ca3PtGa3Sn2", "space_group": "P-62m", "property": "optical response and colour of a metal", "method": {"name": "r²SCAN", "program": "dft", "known_error": "In our tests on 21 metals, its reflectance near 633 nm missed the measured one by 4 percentage points in the median, but by 19 to 28 in copper, TiN and AuAl₂, and in an earlier test by 38 in VN."}, "notes": ["The spectrum is that of independent particles, without local fields or spin–orbit coupling. The free electrons' damping isn't calculated, but taken as 0.1 eV. The transitions between bands are smeared by 0.1 eV, and their lifetimes, which would smooth peaks and dips, are left out.", "A reflectance is a flat surface's at normal incidence, and the colour is that of its mirror reflection in daylight. They and ε are means over polarisations. The film is free-standing and has that mean ε, and the sunlight is AM1.5G. The sphere is far smaller than the wavelength, and a value for a range is a mean over photon energy. The dip is the lowest clear local minimum from 390 to 750 nm, and its place is only rough.", "The lowest plasmon is taken as the first energy at which ε₁ rises through zero with an ε₂ under 2, or under 5 if that zero is sharp. The strongest peak of energy loss can lie far higher. Over 8 eV ε₁ often grazes zero, so the plasmon can be many eV wide, and another zero could have counted. Its energy hasn't been tested against measurement."], "values": {"unscreened_plasma_energy_of_free_electrons_eV": 3.46, "least_unscreened_plasma_energy_over_polarisations_eV": 3.12, "polarisation_of_plasmon_and_onset": "across c", "lowest_plasmon_eV": 13.32, "interband_onset_eV": null, "reflectance_percent": {"450 nm": 52, "550 nm": 61, "633 nm": 57, "650 nm": 58}, "permittivity_at_633_nm": {"ε1": -0.38, "ε2": 24}, "dip_in_reflectance": {"wavelength_nm": 410, "reflectance_percent": 47}, "interband_ε2": {"0.5 eV": 18, "0.75 eV": 17, "1 eV": 21, "1.25 eV": 34, "1.5 eV": 40, "2 eV": 24, "3 eV": 12, "5 eV": 6.1}, "plasmonic_quality_−ε1/ε2_at_633_nm": 0.02, "colour_CIELAB": {"L*": 81, "a*": -5, "b*": 6, "C*": 8}, "sunlight_absorbed_by_an_opaque_piece_percent": 43, "daylight_through_a_10_nm_film_percent": 19, "width_of_hyperbolic_range_eV": 0.0, "absorption_of_a_small_sphere_in_water_um2_per_um3": {"400 to 700 nm": 17, "700 to 1350 nm": 3.6}, "mean_interband_ε2_from_800_to_2500_nm": 26}, "structure": {"cell": {"a": 7.246, "c": 4.451}, "sites": [["Ca", "3f", 0.4053, 0, 0], ["Pt", "1a", 0, 0, 0], ["Ga", "3g", 0.7777, 0, 0.5], ["Sn", "2d", "1/3", "2/3", 0.5]], "relaxed_in": "r²SCAN", "starting_structure": "a calculated one from the Alexandria database"}, "ground_state": {"method": "r²SCAN", "program": "dft", "energy_above_hull_meV_per_atom": 61, "magnetic_order": "none"}, "notes_on_the_results": {"notes": ["The free electrons' plasma energy is 3.46 eV (3.6 across c and 3.1 along c). The plasmon is given for light polarised across c, where the crystal conducts best. That polarisation's ε₁ first rises through zero at 0.61 eV, but with an ε₂ of 12 that is too damped to count as a plasmon. The lowest zero that is sharp, or has little loss, is the plasmon at 13.32 eV.", "Up to 8 eV, the mean ε₂ of the transitions between bands has a local peak of 44 at 1.4 eV. For light polarised across c, the ε₂ of the transitions between bands is already over 1 at 0.3 eV, the lowest energy that is looked at, so no onset is given. A clear window, in which it stays under 1 just above the plasmon, is looked for only where the plasmon lies under 5 eV.", "At 633 nm, by axis, ε is 0.63 + 27i across c and −2.4 + 18i along c. Depending on the polarisation, it reflects 58% across c and 55% along c, a contrast of 3 points.", "The absorption of a small sphere of it in water has no strong, clear peak between 0.5 and 5 eV, but rises to 93 μm² per μm³ by 5 eV. The sphere's plasmon needs ε₁ near −3.5 and a small ε₂.", "From 2.83 eV to 4.42 eV, ε₁ is negative for one polarisation and positive for another, and that is the widest of several such stretches. But to count as hyperbolic it has to be larger in size than ε₂ in both, and no such range is 0.05 eV wide. Within that stretch it comes nearest at 3.51 eV, where ε is −7.7 + 11i across c and 6.8 + 10i along c."]}, "run_times": {"this_property": ["r²SCAN single point with independent-particle optics (9 atoms, 360 k-points, 136 bands, k·p interpolation between the k-points): 89 s on 4 vCPUs (AMD EPYC)."]}}